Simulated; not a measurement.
{"material": "amorphous SiO₂", "defect": "Y in place of Si", "method": "These results are calculated by density functional theory, in the hybrid HSE06 unless a key names another functional. The film is modelled by 6 periodic cells, with no surface, which were chosen from 12 for a low energy, a wide gap and few dangling bonds. First the learned potential PET-MAD-S 1.6 quenched them from the melt at about 80 K/ps, with springs to keep hot anions from pairing. r²SCAN then aged each by keeping whichever of over 100 local disturbances lowered it, and r²SCAN+rVV10 relaxed it to zero stress. Plain r²SCAN then relaxed its atoms once more. Each site is a random Si atom of a cell. The film only relaxes about the defect, and isn't melted or annealed with it, so an impurity that was there during growth may be bonded otherwise. Our plane-wave PAW DFT code relaxed each charge at fixed volume and spin, first in r²SCAN (500 eV) from distorted starts and from the neighbouring charges' structures, and then in HSE06 (450 eV) from the best of those, at the k-point (¼, ¼, ¼), with Γ too for the band edges. Spin–orbit coupling and zero-point motion are left out. Charged cells have Kumagai and Oba's correction, and vertical levels that of Gake et al., both in our own code, with the film's dielectric constants from perturbation theory in r²SCAN, at Γ in one to three of its cells.", "known_error": "In our tests, mostly on vacancies, H and main-group guests in oxides and nitrides, a site's thermodynamic level in HSE06 moved by 0.05 eV in VASP at the same structures (root mean square), by 0.2 in a cell four times as large, and by 0.2 with 60% more starts, which moved a mean of six sites by 0.1. Most hardly moved, and a few by 1 eV or more. Those starts moved HSE06's vertical levels by 0.4 eV, and formation energies in both HSE06 and r²SCAN by 0.2, apart from two sites in Si₃N₄. Where we compared them, HSE06's gaps of such cells lay from about 1.5 eV under measured ones (SiO₂ and AlN) to about 1 over (Nb₂O₅), so whether a level near an edge is in a real film's gap isn't settled.", "check_against_measurements": "In HSE06, eleven vertical levels in amorphous oxides were 0.9 eV from measured absorption, photoemission and detrapping energies (root mean square), which misses our bar of 0.6, though an absorption also has the attraction that these leave out. The error in a change was 1.2 eV, against 2.1 for predicting none. HSE06's thermodynamic levels in two silicate glasses failed against redox potentials in melts: under 80% of pairs were in order, and changes were worse than predicting none. A melt compensates each charge and these cells don't, and the errors follow the defect's charge, by about 1 eV for each unit.", "warnings": ["Some of these results are doubtful; see the notes after them."], "definitions": "A level is the Fermi level at which two relaxed charges are equal in energy, whatever barrier lies between them. A vertical level keeps the atoms of its first charge, and has no attraction between electron and hole. Each method's edges are its own highest filled and lowest empty levels of the same cell with nothing added. They can be tail states, and they and the film's own traps can lie on the miscoordinated atoms that a fast quench leaves. U is the level at which a charge gains an electron less that at which it loses one. It is given only at sites where every carrier is on or beside the defect, and the spin on the Y changes in both steps with no bond between anions made or broken, so its mean needn't be the difference of the mean levels. A carrier counts as spread if under about half of it lies in a sphere of 15 atoms' volume. So small a cell can't hold a shallow, hydrogen-like state. A state with no unpaired electron is spin-restricted. Each method has its own state of each charge, which is the lowest that it found, except that one with a spread carrier has to be 0.7 eV lower to count, and one with a carrier trapped elsewhere 0.5 eV. Charges that weren't tried can be lower, as the film itself can trap further carriers. A bond is any contact within 0.45 Å of the covalent radii's sum that no third atom bridges at over 80°. Formation energies have the Fermi level at the method's own valence edge, and exchange atoms with hcp Y and Si. They leave out what the glass itself gained, where undoing the defect shows a gain. If the Y held all the change, its formal valence would be the charge plus 4. An atom's spin or share is that in its Voronoi cell.", "charges_tried": ["0", "−1"], "site": "3 of 6", "place_angstrom": [1.28, 7.89, 5.18], "bonds_of_the_Si_that_was_there_in_r2scan": "O at 1.61, O at 1.61, O at 1.62, O at 1.62 Å", "the_host_cells_atoms_by_number_of_bonds_in_r2scan": {"O": {"2": 72}, "Si": {"4": 36}}, "structure_before_relaxing_made_from_the_r2scan_host": {"lattice_angstrom": [[11.573, 0.278, -0.173], [0.278, 11.647, -0.398], [-0.173, -0.398, 12.012]], "positions_angstrom": {"O1": [11.55, 1.8, 0.83], "O2": [6.22, 11.76, 7.34], "O3": [9.06, 4.94, 7.55], "O4": [9.46, 1.67, 4.5], "O5": [2.82, 9.29, 10.07], "O6": [7.83, 0.16, 9.58], "O7": [5.97, 9.45, 3.18], "O8": [5.04, 8.09, 9.3], "O9": [9.36, 8.62, 0.98], "O10": [10.92, 0.62, 6.37], "O11": [7.13, 5.08, 9.16], "O12": [0.29, 8.32, 0.13], "O13": [6.18, 2.17, 6.28], "O14": [11.46, 4.52, 8.47], "O15": [6.84, 6.25, 6.73], "O16": [9.42, 6.23, 2.07], "O17": [9.95, 2.42, 8.13], "O18": [7.97, 3.73, 5.26], "O19": [4.25, 6.67, 6.3], "O20": [4.4, 7.66, 2.12], "O21": [3.64, 11.32, 11.55], "O22": [7.16, 9.54, 8.37], "O23": [1.06, 10.72, 11.32], "O24": [9.03, 8.34, 3.58], "O25": [0.81, 1.28, 8.5], "O26": [10.84, 4.31, 1.14], "O27": [2.21, 3.88, 9.85], "O28": [11.27, 8.5, 5.04], "O29": [9.69, 3.98, 3.41], "O30": [7.28, 8.12, 10.61], "O31": [9.84, 0.25, 11.17], "O32": [7.1, 7.46, 2.0], "O33": [9.38, 9.54, 9.69], "O34": [6.67, 11.41, 4.75], "O35": [1.03, 6.26, 1.43], "O36": [5.77, 2.05, 1.22], "O37": [2.91, 9.65, 0.79], "O38": [0.55, 5.64, 10.83], "O39": [10.62, 11.47, 8.32], "O40": [3.7, 2.53, 2.79], "O41": [3.81, 9.52, 7.5], "O42": [4.88, 0.26, 3.14], "O43": [10.87, 10.9, 0.81], "O44": [11.3, 9.16, 2.58], "O45": [2.97, 0.24, 9.46], "O46": [2.83, 4.79, 7.46], "O47": [3.2, 2.32, 7.94], "O48": [2.83, 7.27, -0.07], "O49": [8.33, 0.5, 6.56], "O50": [5.54, 6.06, 10.92], "O51": [5.14, 8.74, -0.09], "O52": [2.07, 9.24, 5.57], "O53": [10.55, 3.68, 5.95], "O54": [6.18, 2.53, 3.71], "O55": [4.28, 10.4, 4.9], "O56": [2.76, 7.27, 8.41], "O57": [4.34, 1.89, 10.96], "O58": [8.51, 7.28, 8.47], "O59": [1.81, 7.33, 3.75], "O60": [1.57, 6.69, 6.22], "O61": [5.64, 11.17, 9.85], "O62": [9.91, 10.68, 4.3], "O63": [0.06, 3.0, 11.02], "O64": [4.72, 4.18, 9.17], "O65": [2.75, 4.99, 2.92], "O66": [5.87, 7.0, 4.3], "O67": [11.7, 5.56, 3.37], "O68": [1.82, 3.33, 1.11], "O69": [5.49, 4.56, 5.28], "O70": [2.43, 0.01, 6.89], "O71": [6.23, 3.59, 11.29], "O72": [4.28, 4.17, 0.85], "Si73": [10.28, 3.91, 7.55], "Si74": [9.55, 11.15, 9.48], "Si75": [2.54, 10.13, 11.44], "Si76": [1.23, 6.99, 0.02], "Si77": [10.85, 9.31, 1.02], "Si78": [2.36, 0.97, 8.18], "Si79": [3.82, 8.29, 0.74], "Si80": [5.73, 7.65, 10.69], "Si81": [9.57, 0.42, 5.51], "Si82": [10.37, 9.19, 3.91], "Si83": [8.11, 8.6, 9.3], "Si84": [7.85, 5.89, 7.96], "Si85": [3.59, 8.6, 8.82], "Si86": [5.63, 6.13, 5.65], "Si87": [6.75, 11.07, 8.69], "Si88": [8.7, 7.67, 2.13], "Si89": [5.91, 4.7, 10.13], "Si90": [0.65, 4.19, 10.08], "Si91": [2.87, 6.34, 7.09], "Si92": [5.47, 10.8, 3.89], "Si93": [10.89, 1.11, 7.92], "Si94": [5.82, 7.87, 2.92], "Si95": [3.24, 10.19, 6.12], "Si96": [6.72, 0.65, 6.44], "Si97": [4.03, 0.35, 10.66], "Si98": [0.32, 3.05, 0.6], "Si99": [9.45, 3.27, 4.8], "Si100": [10.43, 5.05, 2.49], "Si101": [5.29, 3.13, 0.09], "Si102": [1.47, 5.98, 2.95], "Si103": [3.26, 3.78, 8.63], "Si104": [3.12, 3.77, 1.92], "Si105": [5.14, 1.8, 2.71], "Si106": [6.44, 3.27, 5.12], "Si107": [11.2, 0.36, 0.21], "Y108": [1.28, 7.89, 5.18]}}, "gap_in_hse06_ev": 7.48, "gap_in_r2scan_ev": 6.37, "levels": [{"charges": "0/−1", "above_valence_edge_in_hse06_ev": 2.16, "below_conduction_edge_in_hse06_ev": 5.32, "above_valence_edge_in_r2scan_ev": 1.38, "notes_on_hse06": ["Here the spin changes on the atoms beside the Y, and hardly on the Y itself."]}], "vertical_levels": [{"from_charge": "0", "to_charge": "−1", "above_valence_edge_in_hse06_ev": 4.54, "below_conduction_edge_in_hse06_ev": 2.94}, {"from_charge": "−1", "to_charge": "0", "above_valence_edge_in_hse06_ev": 0.71, "below_conduction_edge_in_hse06_ev": 6.77}], "states_in_hse06": [{"charge": "0", "unpaired_electrons": 1, "carriers": "on or beside the defect", "lowest_of_the_charges_tried_at_fermi_levels": "below 2.16 eV", "formation_energy_in_r2scan_ev": 1.93, "bonds_of_the_added_Y": "O at 2.04, O at 2.10, O at 2.25, O at 2.26, O at 2.55, O at 2.59 Å", "atoms_with_most_spin": [{"atom": "O59", "spin": 0.55, "from_the_added_atom_angstrom": 2.3, "bonds": "Si at 1.63, Y at 2.25 Å"}, {"atom": "O60", "spin": 0.43, "from_the_added_atom_angstrom": 2.3, "bonds": "Si at 1.62, Y at 2.26 Å"}], "other_minima": [{"uncorrected_energy_over_this_in_hse06_ev": 0.62, "unpaired_electrons": 1}], "unpaired_electrons_tried_in_either_method": [1], "starts": {"HSE06": 4, "r²SCAN": 9}, "largest_force_ev_per_angstrom": 0.015, "relaxed_positions_of_atoms_that_moved_over_0.15_angstrom": {"O1": [11.44, 1.67, 0.9], "O2": [6.26, 12.03, 7.47], "O3": [9.14, 4.91, 7.71], "O4": [9.73, 1.72, 4.6], "O5": [2.61, 9.5, 9.63], "O6": [7.78, 0.12, 9.78], "O8": [4.71, 8.18, 8.88], "O9": [9.45, 8.69, 1.21], "O10": [10.73, 0.35, 6.59], "O11": [7.0, 5.14, 8.95], "O12": [0.4, 8.05, 0.76], "O13": [5.98, 2.16, 6.09], "O14": [11.49, 4.46, 8.71], "O15": [7.05, 6.15, 6.43], "O18": [8.08, 3.58, 5.47], "O19": [4.48, 6.52, 6.29], "O20": [4.44, 7.86, 1.88], "O21": [3.32, 11.52, 11.16], "O22": [7.12, 9.66, 8.19], "O23": [0.84, 10.61, 11.21], "O24": [8.7, 8.29, 3.67], "O25": [0.83, 1.11, 8.45], "O26": [11.01, 4.22, 1.4], "O27": [2.24, 3.91, 10.1], "O28": [10.5, 8.65, 5.61], "O29": [9.77, 4.15, 3.66], "O30": [7.04, 8.05, 10.21], "O31": [9.58, -0.22, 11.62], "O32": [7.09, 7.43, 1.84], "O33": [9.28, 9.43, 9.6], "O34": [6.61, 11.26, 4.94], "O35": [1.64, 5.91, 1.54], "O36": [6.09, 2.19, 1.12], "O37": [2.91, 9.77, 0.45], "O38": [0.47, 5.57, 11.1], "O39": [10.63, 11.55, 8.73], "O40": [4.03, 2.28, 2.78], "O41": [3.83, 10.03, 7.17], "O42": [5.46, 0.19, 2.93], "O43": [11.22, 10.77, 1.23], "O44": [11.17, 8.99, 3.14], "O45": [3.26, 0.75, 9.09], "O46": [2.86, 5.45, 8.12], "O47": [2.68, 2.89, 7.72], "O48": [2.81, 7.34, -0.2], "O49": [8.23, 0.75, 6.53], "O50": [5.19, 6.13, 10.46], "O51": [5.04, 8.82, -0.48], "O52": [1.85, 9.94, 5.41], "O53": [10.68, 3.68, 6.13], "O54": [6.59, 2.51, 3.59], "O55": [4.16, 10.68, 4.49], "O56": [2.51, 7.88, 7.45], "O57": [4.49, 1.94, 11.01], "O58": [8.46, 7.32, 8.21], "O59": [2.3, 7.06, 3.87], "O60": [1.88, 6.07, 5.75], "O62": [9.55, 10.77, 4.28], "O63": [0.12, 2.92, 11.24], "O64": [4.71, 3.92, 9.09], "O65": [2.78, 4.49, 3.25], "O66": [5.8, 6.95, 4.08], "O67": [11.78, 5.75, 3.42], "O68": [1.91, 2.95, 1.31], "O69": [5.64, 4.52, 4.99], "O70": [2.64, 0.6, 6.54], "O71": [6.18, 3.85, 11.27], "Si73": [10.35, 3.87, 7.72], "Si74": [9.47, 11.05, 9.71], "Si75": [2.38, 10.21, 11.1], "Si76": [1.35, 6.83, 0.26], "Si77": [10.97, 9.2, 1.5], "Si78": [2.34, 1.33, 7.93], "Si79": [3.81, 8.42, 0.48], "Si80": [5.46, 7.7, 10.24], "Si82": [9.9, 9.19, 4.26], "Si83": [8.01, 8.6, 9.04], "Si84": [7.88, 5.87, 7.8], "Si85": [3.42, 8.96, 8.31], "Si86": [5.77, 6.07, 5.43], "Si89": [5.8, 4.74, 9.95], "Si90": [0.66, 4.14, 10.33], "Si91": [3.0, 6.41, 6.87], "Si92": [5.6, 10.81, 3.78], "Si93": [10.86, 1.0, 8.07], "Si94": [5.82, 7.88, 2.76], "Si95": [3.18, 10.69, 5.78], "Si97": [4.02, 0.52, 10.47], "Si98": [0.38, 2.89, 0.8], "Si99": [9.6, 3.28, 4.98], "Si100": [10.51, 5.11, 2.63], "Si102": [1.75, 5.72, 3.13], "Si103": [3.14, 4.01, 8.77], "Si104": [3.23, 3.48, 2.06], "Si105": [5.55, 1.77, 2.6], "Si106": [6.58, 3.22, 5.03], "Si107": [11.14, 0.17, 0.41], "Y108": [0.97, 8.1, 5.37]}}, {"charge": "−1", "unpaired_electrons": 0, "lowest_of_the_charges_tried_at_fermi_levels": "above 2.16 eV", "formation_energy_in_r2scan_ev": 3.32, "correction_included_in_hse06_ev": 0.25, "bonds_of_the_added_Y": "O at 2.08, O at 2.10, O at 2.17, O at 2.17, O at 2.53 Å", "unpaired_electrons_tried_in_either_method": [0], "starts": {"HSE06": 2, "r²SCAN": 8}, "largest_force_ev_per_angstrom": 0.02, "relaxed_positions_of_atoms_that_moved_over_0.15_angstrom": {"O1": [11.13, 1.81, 0.48], "O3": [8.55, 4.44, 7.79], "O4": [9.5, 1.92, 4.43], "O6": [7.93, -0.16, 9.57], "O7": [6.08, 9.35, 3.25], "O8": [4.97, 7.91, 9.33], "O9": [9.42, 8.87, 1.09], "O11": [6.56, 5.01, 9.1], "O12": [0.38, 8.26, 0.57], "O13": [5.91, 2.16, 6.3], "O14": [11.0, 4.75, 8.6], "O15": [6.71, 6.08, 6.64], "O16": [9.56, 6.44, 1.97], "O17": [10.08, 2.32, 8.24], "O18": [7.73, 3.67, 5.26], "O19": [4.2, 6.77, 6.15], "O21": [3.78, 11.29, 11.55], "O22": [7.14, 9.34, 8.16], "O23": [1.18, 10.82, 11.39], "O24": [8.74, 8.45, 3.58], "O25": [0.91, 1.11, 8.36], "O26": [10.72, 4.13, 1.45], "O27": [1.79, 3.96, 9.73], "O28": [10.57, 8.82, 5.47], "O29": [9.48, 4.48, 3.67], "O31": [9.85, -0.53, 11.25], "O33": [9.47, 9.18, 9.27], "O35": [1.12, 5.81, 1.19], "O38": [0.42, 5.94, 10.75], "O40": [3.55, 2.17, 2.65], "O41": [3.99, 9.62, 7.58], "O42": [4.92, 0.07, 3.13], "O43": [11.2, 10.96, 1.13], "O44": [11.16, 9.17, 2.98], "O46": [3.28, 4.95, 7.7], "O47": [3.22, 2.46, 8.18], "O49": [8.25, 0.84, 6.48], "O50": [5.69, 6.15, 11.2], "O52": [2.0, 9.55, 5.86], "O53": [10.3, 3.81, 6.09], "O54": [5.97, 2.45, 3.73], "O55": [4.33, 10.23, 4.91], "O56": [2.67, 7.44, 8.23], "O57": [4.77, 1.68, 10.87], "O58": [8.32, 6.94, 8.46], "O59": [2.04, 7.23, 3.27], "O60": [1.57, 6.27, 6.17], "O61": [5.69, 10.88, 9.77], "O62": [9.55, 10.95, 4.14], "O63": [-0.27, 3.35, 11.16], "O64": [4.29, 4.21, 9.97], "O65": [2.65, 4.61, 2.86], "O66": [5.92, 6.86, 4.17], "O67": [11.74, 5.71, 3.34], "O68": [1.63, 2.99, 1.04], "O69": [5.25, 4.52, 5.19], "O70": [2.91, 0.22, 6.89], "O71": [6.25, 3.64, 11.53], "O72": [4.11, 3.83, 0.74], "Si73": [10.02, 3.84, 7.69], "Si74": [9.66, 10.79, 9.37], "Si77": [10.95, 9.38, 1.36], "Si78": [2.51, 1.03, 8.21], "Si81": [9.46, 0.63, 5.41], "Si82": [9.95, 9.37, 4.15], "Si83": [8.07, 8.38, 9.09], "Si84": [7.51, 5.63, 7.96], "Si86": [5.51, 6.08, 5.54], "Si87": [6.82, 10.86, 8.62], "Si89": [5.73, 4.74, 10.44], "Si90": [0.32, 4.44, 10.12], "Si95": [3.34, 10.27, 6.2], "Si97": [4.21, 0.21, 10.61], "Si98": [0.08, 3.05, 0.6], "Si99": [9.27, 3.47, 4.87], "Si100": [10.4, 5.21, 2.59], "Si101": [5.35, 2.98, 0.12], "Si102": [1.58, 5.83, 2.77], "Si103": [3.15, 3.9, 8.89], "Si104": [2.96, 3.43, 1.82], "Si105": [5.07, 1.62, 2.7], "Si106": [6.19, 3.23, 5.12], "Y108": [0.99, 7.94, 5.03]}}], "notes_on_the_results": {"warnings": ["HSE06 often shares a hole between two O in silica, as at five of our six sites of Al there, where spin resonance finds it on one."]}}